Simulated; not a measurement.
{"material": "amorphous As₄₇Ge₂₂Se₃₁", "nominal_atomic_percent": {"As": 47.0, "Ge": 22.0, "Se": 31.0}, "how_its_cells_were_made": "A learned potential (a NEP) cooled 6 melts of about 100 atoms (starting temperature 1200 K) at 0.7 K/ps, under 0.3 GPa, and another, PET-MAD, annealed them. VASP, in r²SCAN+rVV10 without spin, then relaxed each glass's atoms and volume at 0 K. The melts were cooled under a load, which was chosen to bring six trial glasses near their measured densities. So fast a quench leaves more disorder than a real glass has, and the composition may really crystallise or unmix.", "cell": "Number 5 of 6. One cell's values scatter about the glass's.", "atoms_in_the_cell": {"As": 46, "Ge": 22, "Se": 31}, "structure": {"method": "A learned potential's quench, last relaxed in r²SCAN+rVV10 by our DFT code.", "cubic_cell_side_angstrom": 13.807, "positions_angstrom": {"As": [[9.96, 1.35, 0.2], [6.23, 8.3, 5.0], [8.64, 11.58, 5.8], [9.49, 10.46, 3.77], [5.44, 12.83, 4.76], [4.62, 6.16, 0.52], [3.73, 0.72, 5.26], [10.01, 13.77, 11.89], [2.37, 6.47, 13.33], [0.45, 4.21, 11.91], [11.6, 1.83, 7.29], [11.73, 11.68, 1.08], [4.03, 9.95, 0.66], [2.37, 3.2, 13.08], [8.18, 10.06, 12.64], [9.91, 6.96, 13.01], [7.24, 10.54, 2.62], [7.46, 4.53, 0.49], [6.68, 10.18, 6.51], [13.29, 0.95, 13.75], [6.3, 11.58, 13.18], [3.67, 8.96, 2.87], [10.51, 4.0, 6.68], [13.69, 12.01, 12.11], [12.28, 12.61, 4.47], [9.72, 7.04, 3.3], [0.06, 1.89, 6.35], [9.87, 4.93, 0.62], [11.94, 2.96, 9.49], [7.73, 8.78, 0.9], [5.55, 8.29, 13.52], [1.72, 8.87, 13.69], [2.99, 10.12, 6.53], [11.92, 10.43, 11.46], [1.57, 4.76, 8.94], [0.48, 4.12, 5.44], [0.52, 2.73, 9.92], [12.93, 3.4, 0.01], [1.21, 8.62, 2.36], [12.48, 0.29, 11.49], [0.0, 5.68, 7.28], [11.72, 5.21, 8.48], [10.71, 3.35, 12.74], [7.63, 12.5, 1.21], [7.54, 2.04, 0.44], [10.41, 12.62, 2.97]], "Ge": [[7.62, 8.84, 8.31], [4.99, 4.89, 8.16], [10.26, 10.71, 7.44], [2.64, 0.33, 3.11], [6.09, 0.04, 2.59], [10.23, 11.53, 12.94], [3.77, 6.46, 2.79], [12.86, 8.87, 13.16], [6.62, 1.03, 6.81], [8.32, 7.11, 5.31], [4.76, 10.64, 9.06], [1.39, 11.55, 10.18], [6.48, 12.71, 9.59], [4.77, 6.68, 6.26], [8.62, 2.8, 8.97], [4.84, 5.13, 10.78], [3.66, 11.05, 4.26], [7.14, 4.81, 11.84], [3.27, 12.83, 7.22], [13.28, 10.22, 7.62], [12.95, 1.11, 4.2], [11.96, 4.37, 4.77]], "Se": [[1.83, 11.9, 2.9], [3.1, 3.61, 7.5], [0.81, 9.35, 9.35], [12.0, 6.56, 3.88], [11.99, 12.17, 8.19], [0.92, 1.86, 2.69], [5.81, 8.49, 9.75], [7.48, 1.97, 2.88], [8.39, 0.25, 8.53], [11.84, 9.31, 1.52], [6.54, 13.56, 11.88], [3.33, 6.98, 11.15], [1.76, 0.85, 12.95], [0.81, 10.71, 5.74], [8.81, 6.24, 10.95], [3.49, 11.02, 11.15], [7.35, 2.59, 11.01], [11.57, 8.85, 6.76], [8.69, 6.81, 7.63], [4.19, 0.62, 1.31], [1.34, 13.34, 8.64], [12.22, 6.67, 12.4], [8.43, 5.12, 4.01], [3.88, 2.97, 11.22], [11.23, 2.57, 3.36], [2.62, 7.62, 6.13], [4.86, 0.54, 8.53], [1.39, 6.22, 2.68], [6.79, 3.58, 7.16], [4.79, 5.1, 4.39], [9.15, 10.2, 9.47]]}}, "density": {"method": "The volume that VASP's r²SCAN+rVV10 gave after the learned potential's quench.", "known_error": "It was about 4% under the measured density in 32 chalcogenide glasses and films.", "g_per_cm3": 4.73}, "thermal_conductivity": {"method": "Calculated by the harmonic theory of Allen and Feldman, in r²SCAN+rVV10 without spin, by our plane-wave PAW DFT code. That relaxed the cell's atoms again at its volume, to 0.003 eV/Å, and found its force constants by perturbation theory, at 300 eV and Γ. They were interpolated to 4×4×4 wavevectors. The long-ranged forces of the Born charges are left out in this cell, where the filled and empty levels at that k-point, which may be a defect's, lie within 0.5 eV, and the levels there are smeared by 0.05 eV. A mode's diffusivity sums its couplings to the others by the heat flux, and we gave that sum's delta function a Gaussian's standard deviation of 0.45 meV, which is four spacings of the lower half of the modes. The modes have Bose–Einstein statistics, and the structure is frozen at every temperature. Anharmonicity, the long free paths of sound waves, any electrons' heat and a film's interfaces are left out.", "known_error": "It usually reads low, and it failed its check on changes. For about 35 chalcogenide glasses and films at room temperature, it gave a median of about 0.75 of the measured value, and 0.6 to 1.15 for eight in ten. Most bulk selenides read about 0.7, as did Ge₂Sb₂Te₅, the best-measured film, while one laboratory's films and two Te-rich glasses mostly read high. It followed the changes among bulk Ge–Ga–Se glasses, but among like tellurides it did worse than assuming none. Other temperatures are unchecked, and many such glasses soften or crystallise below 600 K.", "at_300_k_w_per_m_k": 0.17, "along_x_y_and_z_at_300_k_w_per_m_k": [0.209, 0.138, 0.162], "by_temperature_w_per_m_k": {"100 K": 0.152, "150 K": 0.162, "200 K": 0.167, "250 K": 0.169, "300 K": 0.17, "400 K": 0.171, "500 K": 0.172, "600 K": 0.172}}, "run_times": ["r²SCAN+rVV10 relaxation, perturbation theory and Allen–Feldman sums in our DFT code (99 atoms): 633 s on 16 vCPUs (AMD EPYC)."]}